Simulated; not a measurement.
{"formula": "CuIn0.75B0.25Se2", "space_group": "I-42d", "property": "random alloy", "of": {"alloy": "CuIn1-xBxSe2", "x": 0.25}, "method": {"name": "r²SCAN on a special quasirandom cell of 96 atoms, at 0 K and without the entropy of mixing; the gap is HSE06's without spin–orbit coupling, self-consistent on one k-point, plus what a dense mesh adds in the end members, and with degenerate band edges averaged", "program": "The DFT code, and icet 4.0 for the arrangement", "known_error": "In our tests on 14 alloys of tetrahedral semiconductors, the gap (with spin–orbit coupling, where that was calculated) was on average 0.2 eV narrower than the measured one (mostly at low temperature); and outside the nitrides the bowing was on average 0.1 eV off, and usually too small."}, "notes": ["The gap with spin–orbit coupling is HSE06's, less the 0.04 eV that the coupling takes from the end members' gaps in r²SCAN, in proportion.", "The distances are means over each shared site's 4 nearest atoms."], "values": {"band_gap_eV": 1.06, "band_gap_with_spin_orbit_eV": 1.02, "gap_type": "direct", "valence_top_at": "Γ", "conduction_bottom_at": "Γ", "bowing_at_this_x_eV": 1.58, "end_members_gaps_in_this_structure_eV": {"CuInSe2": 0.76, "CuBSe2": 2.39}, "mixing_energy_meV_per_atom": 34.5, "interaction_parameter_eV_per_shared_site": 0.736, "formation_energy_eV_per_atom": -0.431, "density_g_per_cm3": 5.74, "volume_Å3_per_atom": 22.45, "volume_above_vegards_law_percent": -0.1, "mean_nearest_neighbour_distances_Å": {"In–Se": 2.61, "B–Se": 2.13}}, "structure": {"cell": {"a": 5.652, "c": 11.248}, "sites": [["Cu", "4a", 0, 0, 0], [{"In": 0.75, "B": 0.25}, "4b", 0, 0, 0.5], ["Se", "8d", 0.239, 0.25, 0.125]], "relaxed_in": "r²SCAN", "starting_structure": "one between the relaxed CuInSe2 and CuBSe2, both begun in the structure of CuInSe2, which is a measured one from the Crystallography Open Database"}, "ground_state": {"method": "r²SCAN", "program": "dft", "energy_above_hull_meV_per_atom": 46}, "notes_on_the_results": {"notes": ["Two conduction states at Γ cross in this series. One is zinc blende's s-like state, which is the lower of the two in CuInSe2. The cations' order folds the other to Γ from zinc blende's zone boundary, and it's the lower in CuBSe2, whose least gap needn't be at Γ. This cell's edge is the s-like one, by an unfolding of its semilocal levels onto zinc blende, with the shift that HSE06 gives them in the end members. The bowing is taken between the end members' HSE06 gaps to that same state, which are 0.76 eV in CuInSe2 and 3.17 in CuBSe2.", "Among measured and predicted phases the hull is of CuInSe2 (I-42d), Cu2InSe3 (Cc) and BSe (C2/m), and lies 11 meV per atom below the end members in this structure, from which the mixing energy is taken.", "The structure is the supercell's average, in CuInSe2's symmetry, and the atoms lie up to 0.55 Å from its sites. A learned potential took the relaxation's first steps, and DFT finished it.", "The formation energy is relative to fcc Cu, α-rhombohedral B, tetragonal In and trigonal Se."]}, "run_times": {"this_property": ["r²SCAN single point, 3 runs (8 atoms): from 9 s (200 k-points, light settings) to 31 s (75 k-points, spin-polarised) on 4 vCPUs, summing to 60 s.", "r²SCAN single point (8 atoms, 200 k-points, spin-polarised, light settings): 14 s on 16 vCPUs (Intel Xeon).", "r²SCAN single point (8 atoms, 432 k-points): 3 s on one H100 GPU.", "r²SCAN relaxation (8 atoms, 200 k-points, 4 steps): 15 s on 16 vCPUs (Intel Xeon).", "r²SCAN single point with band energies, 2 runs (8 atoms, 245 k-points): 20 s (bands at 105 k-points) and 96 s (bands at 336 k-points) on 16 vCPUs (Intel Xeon).", "r²SCAN single point with band energies (8 atoms, 245 k-points, bands at 3 k-points): 26 s on 4 vCPUs (AMD EPYC 7R43).", "The learned potential PET-MAD, first guess at the structure, which DFT may not use (8 atoms): 18 s on 4 vCPUs (AMD EPYC).", "r²SCAN single point, 5 runs (8 atoms): from 9 s (75 k-points, spin-polarised) to 14 s (96 k-points) on 4 vCPUs (AMD EPYC), summing to 56 s.", "r²SCAN relaxation, 3 runs (8 atoms, 75 k-points): from 6 s (2 steps) to 11 s (6 steps) on 4 vCPUs (AMD EPYC), summing to 27 s.", "r²SCAN relaxation (96 atoms, 2×2×2 k-mesh, 5 steps): 2.5 min on 16 vCPUs (AMD EPYC).", "r²SCAN single point with band energies, 4 runs (8 atoms): from 6 s (12 k-points, bands at 3 k-points) to 12 s (75 k-points, bands at 61 k-points) on 4 vCPUs (AMD EPYC), summing to 33 s.", "r²SCAN single point with band energies (96 atoms, 1 k-point, bands at 1 k-point): 32 s on 16 vCPUs (AMD EPYC).", "The learned potential PET-MAD, relaxations of the shaken end members, with the choice of their supercell (96 atoms): 34 s on 4 vCPUs (AMD EPYC).", "HSE06 single point with band energies, 4 runs (8 atoms, bands at 3 k-points): from 13 s (12 k-points) to 23 s (75 k-points) on 16 vCPUs, summing to 77 s.", "icet and the learned potential PET-MAD, search for a special quasirandom structure, and its relaxation to start DFT from (96 atoms): 3.4 min on 4 vCPUs (AMD EPYC).", "r²SCAN+SOC single point with band energies, 2 runs (8 atoms, 12 k-points, bands at 3 k-points): 16 to 22 s each on 4 vCPUs (AMD EPYC).", "HSE06 single point with unfolded bands (96 atoms, 1 k-point, bands at 1 k-point): 23 min on 32 vCPUs (AMD EPYC).", "HSE06 single point with unfolded bands, 2 runs (8 atoms, 12 k-points, bands at 2 k-points): 54 s to 1.8 min each on 16 vCPUs (Intel Xeon).", "r²SCAN single point with unfolded bands, 3 runs (bands at 2 k-points): from 6 s (8 atoms, 12 k-points) to 8.9 min (96 atoms, 1 k-point) on 16 vCPUs (Intel Xeon), summing to 9.4 min.", "Together these used 18 vCPU-hours and 3 s of an H100.", "Its runs, timed or not, include those on its pure end members."]}}